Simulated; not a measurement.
{"formula": "Mg2Sn", "space_group": "Fm-3m", "property": "the elastic constants, and the bulk, shear and Young's moduli", "method": {"name": "small strains, starting from the crystal as relaxed in RPBE", "program": "our DFT code", "run_in": "RPBE", "as_run": ["Our DFT code strained the relaxed crystal, in RPBE."], "in_general": "The cell is strained slightly along each independent direction, its atoms are relaxed, and the elastic constants are read from the stresses, in the ground state's own method and magnetic order. The moduli are Hill's means for a dense polycrystal at 0 K. They say how a perfect crystal gives at first, and nothing of when it yields or breaks. Our DFT code, VASP or ABINIT gives the forces and stresses, and our own scripts fit the constants to them. Outside our DFT code they also relax the atoms, and they correct VASP's stress for its cutoff."}, "notes": ["Our DFT code strained the relaxed crystal, in RPBE."], "structure": {"cell": {"a": 6.885}, "sites": [["Mg", "8c", 0.25, 0.25, 0.25], ["Sn", "4a", 0, 0, 0]], "relaxed_in": "RPBE", "starting_structure": "a measured one from the Crystallography Open Database"}, "values": {"bulk_modulus_in_GPa": 38, "shear_modulus_in_GPa": 27, "Young's_modulus_in_GPa": 66}, "notes_on_the_results": {"notes": ["Elastic constants in GPa (atoms relaxed under strains of about 2%): C₁₁ = 68.8, C₁₂ = 23.0, C₄₄ = 30.3.", "A polycrystal, by Hill's mean: bulk modulus 38.3 GPa, shear modulus 27.1 GPa, Young's modulus 65.8 GPa, Poisson's ratio 0.21."]}, "run_times": {"this_calculation": ["Our DFT code, RPBE relaxation in a fixed cell for the elastic constants, 2 runs (3 atoms, 15×15×15 k-mesh, 3 steps): 5 to 6 s each on 16 vCPUs (AMD EPYC)."]}}